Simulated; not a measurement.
{"formula": "Nb7Fe3B8", "space_group": "P6/mmm", "property": "a calculation that gave no result", "of": {"calculation": "magnetocrystalline anisotropy", "settings": {"functional": "r2SCAN", "self-consistent": false}}, "method": {"name": "magnetocrystalline anisotropy, for the crystal as relaxed in r²SCAN", "program": "dft"}, "notes": ["The remaining notes are on the crystal's structure and ground state.", "r²SCAN puts the magnetic metals Cr, Fe and Co too low in energy beside many of their compounds, so one that has been made can seem unstable, most of all where that element is among its competing phases.", "r²SCAN can give a metal moments that are too large, or that the real one lacks, and can choose the wrong order."], "caution": "The crystal's structure or ground state is in some doubt; see the notes after the results.", "structure": {"cell": {"a": 8.36, "c": 3.282}, "sites": [["Nb", "1a", 0, 0, 0], ["Nb", "6l", 0.2119, 0.4238, 0], ["Fe", "3g", 0.5, 0, 0.5], ["B", "2d", "1/3", "2/3", 0.5], ["B", "6k", 0.2173, 0, 0.5]], "relaxed_in": "r²SCAN", "starting_structure": "a calculated one from the Open Quantum Materials Database"}, "ground_state": {"method": "r²SCAN", "program": "dft", "energy_above_hull_meV_per_atom": 6, "magnetic_order": "ferrimagnetic"}, "notes_on_the_results": {"notes": ["The anisotropy is not settled, since the spins' response to spin–orbit coupling comes out unstable. An unstable response may be the method's fault, or the calculated collinear order may be no minimum.", "The remaining notes are on the crystal's structure and ground state.", "A non-collinear magnetic order, of which none was calculated, is likely to be lower."]}, "run_times": {"this_calculation": ["r²SCAN single point with force-theorem magnetic anisotropy, stopped by an error, 3 runs (18 atoms, 231 k-points, spin-polarised): 54 to 83 s each on 16 vCPUs (AMD EPYC), summing to 3.2 min."]}}